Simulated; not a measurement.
{"formula": "In3GaF6", "space_group": "Fmmm", "property": "spin–orbit splittings at the band edges", "method": {"name": "r²SCAN with spin–orbit coupling", "program": "dft", "known_error": "In our tests on 11 semiconductors with no atom heavier than tellurium, r²SCAN's split-off energies were typically 5% under the measured ones (in Carrier and Wei, arXiv:cond-mat/0403409), while its gaps are usually too narrow, and its spin splittings have had only one test against measurement (Sakano et al., arXiv:1205.3005)."}, "notes": ["The bands, and so the gap, were made self-consistent with spin–orbit coupling, with no atom moved.", "The crystal has an inversion, which with time reversal keeps every level twofold, so no band's spins are split.", "Coordinates of k are in the reciprocal axes of the conventional cell.", "The remaining notes are on the crystal's structure and ground state.", "The gap of a halide in r²SCAN is typically 25 to 35% too narrow, by our tests."], "structure": {"cell": {"a": 7.45, "b": 8.954, "c": 10.651}, "sites": [["In", "4a", 0, 0, 0], ["In", "8f", 0.25, 0.25, 0.25], ["Ga", "4b", 0, 0, 0.5], ["F", "8h", 0, 0.2887, 0], ["F", "16n", 0.1813, 0, 0.3739]], "relaxed_in": "r²SCAN", "starting_structure": "a calculated one from the Alexandria database"}, "values": {"r²SCAN_gap_without_the_coupling_eV": 1.36, "r²SCAN_gap_with_the_coupling_eV": 1.34, "valence_top_at": "Γ", "conduction_bottom_at": "near k = (0, 0.29, 1)", "valence_spin_splitting_meV": 0, "valence_spin_splitting_coefficient_α_eV_Å": 0, "conduction_spin_splitting_meV": 0, "conduction_spin_splitting_coefficient_α_eV_Å": 0}, "ground_state": {"method": "r²SCAN", "program": "dft", "energy_above_hull_meV_per_atom": 96, "magnetic_order": "none"}, "notes_on_the_results": {"notes": ["Without the coupling, neither edge is a threefold level that lies clear of the other bands, so no split-off energy is given."]}, "run_times": {"this_property": ["r²SCAN+SOC single point with band energies (10 atoms, 4×4×4 k-mesh, with a search for the band edges over many further k-points): 14 s on 16 vCPUs (AMD EPYC)."]}}